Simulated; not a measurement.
{"formula": "AgZn2GaS4", "space_group": "I-42m", "property": "lattice thermal conductivity", "of": {"temperature_K": 600}, "method": {"name": "the phonons' Boltzmann equation with three-phonon, four-phonon and isotope scattering, and wave-like tunnelling between branches, on forces from r²SCAN", "program": "The DFT code, phono3py 4.13 and FourPhonon 1.3, with our own scripts for the force constants", "known_error": "In our test of r²SCAN near 300 K on 7 crystals with such strongly damped phonons, it was typically a factor of 1.4 from the measured value, and mostly too low."}, "notes": ["The crystal is taken as perfectly ordered, and any mixing of its elements on one kind of site, as in a solid solution, would usually lower the conductivity, and greatly if their masses differ widely.", "The conductivity is a mean over directions, for the perfect lattice as it is at 0 K, whether or not that survives to this temperature.", "The force constants were fitted to the forces in 140 randomly displaced supercells, with Born charges found by perturbation theory with r²SCAN.", "The strongest bonds set the cubic forces' share, which says little of a loosely held atom.", "The carriers' medians are weighted by the heat that each mode carries, and that of the free path needn't be the product of the other two. These medians follow whichever modes still carry the heat, so more scattering can raise them.", "Branches are counted from the lowest at each wavevector.", "The phonons' mesh has 1,210 wavevectors, and a listed mode's share of the heat is that of all its equivalent wavevectors together. The modes nearest Γ also stand for the longer waves that the mesh misses, so their shares, and those of the lowest frequencies, depend on the mesh. The four-phonon rates are sampled at random, so the lifetime and share of a mode that is scattered mostly that way can be far off.", "Tunnelling between branches is in the conductivity, and is left out of the shares of the heat and of the medians.", "The grains' walls are taken to scatter every phonon. The values by axis within one grain have the bulk crystal's tunnelling.", "Wavevectors q are in the reciprocal axes of the conventional cell.", "The remaining notes are on the crystal's structure and ground state.", "r²SCAN puts Cu's and Ag's filled d levels too high, so such a compound's gap is typically 0.6 to 1.1 eV too narrow, and can close."], "caution": "Some of these results are doubtful; see the notes after them.", "structure": {"cell": {"a": 5.553, "c": 10.637}, "sites": [["Ag", "2a", 0, 0, 0], ["Zn", "4d", 0, 0.5, 0.25], ["Ga", "2b", 0, 0, 0.5], ["S", "8i", 0.2313, 0.2313, 0.3702]], "relaxed_in": "r²SCAN", "starting_structure": "a calculated one, made by putting other elements into a structure from the Materials Project or the Crystallography Open Database and relaxing it with the learned potential PET-OMat"}, "values": {"conductivity_W_per_m_K": 2.0, "conductivity_by_axis_W_per_m_K": {"a": 2.1, "b": 2.1, "c": 1.8}, "isotopically_pure_conductivity_W_per_m_K": 2.0, "conductivity_in_100_nm_grains_W_per_m_K": 1.4, "conductivity_by_axis_within_one_100_nm_grain_W_per_m_K": {"a": 1.4, "b": 1.4, "c": 1.3}, "frequency_below_which_heat_is_carried_in_100_nm_grains_cm-1": {"50%": 46, "90%": 130}, "percent_of_heat_by_the_lowest_three_branches_in_100_nm_grains": 56, "lattice_thermal_diffusivity_mm2_per_s": 1.0, "isochoric_heat_capacity_MJ_per_m3_K": 1.97, "heat_carriers": {"median_free_path_nm": 37, "median_speed_km_per_s": 2.3, "median_lifetime_ps": 14, "percent_of_heat_capacity_that_carries_half_the_heat": 0.42}, "frequency_below_which_heat_is_carried_cm-1": {"50%": 33, "90%": 121}, "percent_of_heat_by_frequency_cm-1": {"0 to 20": 21, "20 to 40": 37, "40 to 60": 12, "60 to 80": 8, "80 to 100": 7, "100 to 120": 4, "120 to 140": 6, "over 140": 5}, "percent_of_heat_by_branch": {"1": 31, "2": 24, "3": 15, "4": 5, "5": 4, "6": 3, "7 to 24": 19}, "modes_that_carry_the_most_heat": [{"branch": 2, "at": "q = (1/11, 0, 0)", "equivalent_wavevectors": 4, "frequency_cm-1": 15, "speed_km_per_s": 2.8, "lifetime_ps": 120, "percent_of_heat": 7.1}, {"branch": 3, "at": "q = (1/11, 0, 0)", "equivalent_wavevectors": 4, "frequency_cm-1": 26, "speed_km_per_s": 4.6, "lifetime_ps": 31, "percent_of_heat": 5.2}, {"branch": 1, "at": "q = (1/11, 0, 0)", "equivalent_wavevectors": 4, "frequency_cm-1": 15, "speed_km_per_s": 2.6, "lifetime_ps": 93, "percent_of_heat": 5.0}, {"branch": 1, "at": "q = (1/11, 0, 1/5)", "equivalent_wavevectors": 8, "frequency_cm-1": 16, "speed_km_per_s": 1.9, "lifetime_ps": 79, "percent_of_heat": 4.3}, {"branch": 3, "at": "q = (0, 0, 1/5)", "equivalent_wavevectors": 2, "frequency_cm-1": 29, "speed_km_per_s": 4.4, "lifetime_ps": 30, "percent_of_heat": 2.9}, {"branch": 3, "at": "q = (1/11, 0, 1/5)", "equivalent_wavevectors": 8, "frequency_cm-1": 40, "speed_km_per_s": 4.1, "lifetime_ps": 11, "percent_of_heat": 2.8}, {"branch": 1, "at": "q = (1/11, 1/11, 1/5)", "equivalent_wavevectors": 8, "frequency_cm-1": 21, "speed_km_per_s": 2.0, "lifetime_ps": 50, "percent_of_heat": 2.6}, {"branch": 2, "at": "q = (1/11, 0, 1/5)", "equivalent_wavevectors": 8, "frequency_cm-1": 24, "speed_km_per_s": 2.7, "lifetime_ps": 21, "percent_of_heat": 2.3}], "heat_capacity_weighted_anharmonic_linewidth_percent_of_frequency": 4.1, "that_linewidth_without_four_phonon_scattering_percent": 2.7, "cubic_forces_at_classical_thermal_displacements_percent_of_harmonic": 29, "four_phonon_percent_of_heat_carrying_phonons_scattering": 36, "tunnelling_percent_of_conductivity": 9}, "ground_state": {"method": "r²SCAN", "program": "dft", "energy_above_hull_meV_per_atom": 10, "magnetic_order": "none"}, "notes_on_the_results": {"notes": ["The conductivity would be 67% higher without four-phonon scattering, and unchanged in the relaxation-time approximation.", "Our own correction for the longest sound waves, which phono3py's mesh samples poorly, gives 14% of the conductivity.", "Tunnelling isn't calculated again for the mean values without four-phonon scattering, with one isotope of each element and in grains, but is held at 0.18 W/(m K).", "By the fitted force constants, the lowest optical mode at Γ is 58 cm⁻¹, moving the atoms mostly perpendicular to c, with 54% of its kinetic energy on Ag, 31% on Zn and 15% on S; and the lowest mode of the waves that double the cell, at q = (1/2, 1/2, 0), is 47 cm⁻¹, moving the atoms mostly perpendicular to c, with 75% of its kinetic energy on Ag and 14% on S.", "At 600 K its phonons are strongly damped. Heat then also shifts their frequencies, which is left out, and can change the value by a third or more.", "A separate calculation of its harmonic spectrum, by frozen waves, found no imaginary mode at its own wavevectors."]}, "run_times": {"this_property": ["Drawing of randomly displaced supercells: 1 s on 4 vCPUs (AMD EPYC).", "r²SCAN single point, 68 runs: from 7 s (40 atoms, 9 k-points) to 18 s (40 atoms, 24 k-points) on 16 vCPUs (AMD EPYC), summing to 12 min.", "r²SCAN single point, 76 runs: from 11 s (24 atoms, 12 k-points) to 29 s (32 atoms, 12 k-points) on 4 vCPUs (AMD EPYC), summing to 26 min.", "r²SCAN DFPT permittivity and Born charges with their ground state (8 atoms, 5×5×5 k-mesh, further k-points of its own for the field's response): 16 s on 16 vCPUs (AMD EPYC).", "phono3py and FourPhonon, phonon Boltzmann transport with three-phonon scattering and randomly sampled four-phonon processes, after a fit of force constants to given forces (8 atoms, 1,210 three-phonon q-points): 2.1 min on 16 vCPUs (AMD EPYC).", "Together these used 5.5 vCPU-hours."]}}